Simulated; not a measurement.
{"formula": "Ba2Au5Ga4", "space_group": "Fmmm", "property": "electric field gradients and quadrupole couplings", "method": {"name": "r²SCAN", "program": "dft", "known_error": "These runs use's own PAW data, which differ from the ground state's."}, "notes": ["The gradients are for atoms at rest. Vzz is the tensor's principal value of largest size. A coupling is the size of eQVzz/h, for the isotope's tabulated quadrupole moment Q (Stone, IAEA, INDC(NDS)-0833, 2021). A site's number counts its element's sites in the structure's order.", "Spin–orbit coupling is left out, which can move the gradients at and beside Au. In our tests it moved some heavy elements' by next to nothing, and Bi's in Bi₂Se₃ by over half."], "caution": "Some of these results are doubtful; see the notes after them.", "structure": {"cell": {"a": 6.263, "b": 10.988, "c": 14.873}, "sites": [["Ba", "8i", 0, 0, 0.3611], ["Au", "4a", 0, 0, 0], ["Au", "8e", 0.25, 0.25, 0], ["Au", "8f", 0.25, 0.25, 0.25], ["Ga", "16m", 0, 0.161, 0.1269]], "relaxed_in": "r²SCAN", "starting_structure": "a calculated one from the Alexandria database"}, "values": {"sites": {"Ba": {"Vzz_1e21_V_per_m2": 7.94, "asymmetry": 0.88, "isotope": "137Ba", "quadrupole_coupling_size_MHz": 45.3, "highest_NQR_line_MHz": 25.4}, "Au1": {"Vzz_1e21_V_per_m2": -16.7, "asymmetry": 0.83, "Vzz_axis": "along c", "isotope": "197Au", "quadrupole_coupling_size_MHz": 221, "highest_NQR_line_MHz": 123}, "Au2": {"Vzz_1e21_V_per_m2": 9.14, "asymmetry": 0.2, "Vzz_axis": "at 79° to its shortest bond (to Ga)", "isotope": "197Au", "quadrupole_coupling_size_MHz": 121, "highest_NQR_line_MHz": 60.9}, "Au3": {"Vzz_1e21_V_per_m2": 10.1, "asymmetry": 0.33, "Vzz_axis": "along b", "isotope": "197Au", "quadrupole_coupling_size_MHz": 133, "highest_NQR_line_MHz": 67.8}, "Ga": {"Vzz_1e21_V_per_m2": -4.72, "asymmetry": 0.86, "isotope": "69Ga", "quadrupole_coupling_size_MHz": 19.5, "highest_NQR_line_MHz": 10.9}}}, "ground_state": {"method": "r²SCAN", "program": "dft", "energy_above_hull_meV_per_atom": 64, "magnetic_order": "none"}, "notes_on_the_results": {"notes": ["By Löwdin's projections in the DFT code, Au1's d orbitals hold 9.61 electrons, and dxy + dx²−y² − (dxz + dyz)/2 − dz² is +0.07, with z along the axis of Vzz; Au2's d orbitals hold 9.63 electrons, and dxy + dx²−y² − (dxz + dyz)/2 − dz² is −0.09, with z along the axis of Vzz; Au3's d orbitals hold 9.61 electrons, and dxy + dx²−y² − (dxz + dyz)/2 − dz² is −0.03, with z along the axis of Vzz. These counts move charge from anions to cations, so they compare only between sites with like neighbours, and to about 0.03 electron. A positive imbalance makes Vzz more positive, but uneven p orbitals, which aren't counted, often outweigh it.", "The gradient at Au1, Au2 and Au3 is less sure than the known error says. Those of linear gold(I) were 11 to 38% too small, and those of square-planar gold(III) up to 1.9 mm/s off, most of all where the measured one is near zero.", "At Ba and Ga, a coarser mesh of k-points may change the gradient by up to a quarter, or by 0.04 × 10²¹ V/m² where it is small.", "Where the asymmetry is near 1, Vzz's sign and axis say little."]}, "run_times": {"this_property": ["r²SCAN single point with electric field gradients (11 atoms, 720 k-points): 1.9 min on 4 vCPUs (Intel Xeon).", "r²SCAN single point with electric field gradients on a coarser k-mesh as a check (11 atoms, 8×8×8 k-mesh): 58 s on 4 vCPUs (Intel Xeon).", "r²SCAN single point (11 atoms, 8×8×8 k-mesh): 19 s on 16 vCPUs (AMD EPYC).", "Together these used 17 vCPU-minutes."]}}